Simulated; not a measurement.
{"formula": "KSb", "space_group": "P2_1/c", "property": "self-trapping of a carrier as a small polaron", "of": {"carrier": "hole"}, "method": {"name": "r²SCAN+rVV10 supercell at one k-point, searched from several distortions in PBEsol, with the carrier's self-interaction avoided by taking its energy from an orbital of the distorted, neutral cell and its forces from a run with a twentieth of it, and corrected for the cell's size", "program": "VASP 6.6.1, with our DFT code for the permittivities, and pydefect 0.10.1 for the correction", "known_error": "In 34 cases in oxides and halides, of which only three were free holes, it agreed with measurement on whether a carrier traps itself."}, "notes": ["The values leave out spin–orbit coupling.", "The remaining notes are on the crystal's structure and ground state.", "Without spin–orbit coupling, a narrow gap in r²SCAN+rVV10 of a compound of Sb, Te, Hg or Tl can be too wide as well as too narrow."], "caution": "The crystal's structure or ground state is in some doubt; see the notes after the results.", "structure": {"cell": {"a": 7.149, "b": 6.932, "c": 13.352, "beta": 115.02}, "sites": [["K", "4e", 0.2205, 0.0992, 0.3313], ["K", "4e", 0.2403, 0.6675, 0.5325], ["Sb", "4e", 0.3175, 0.1677, 0.6217], ["Sb", "4e", 0.3207, 0.5995, 0.2869]], "relaxed_in": "r²SCAN+rVV10", "starting_structure": "a measured one from the Crystallography Open Database"}, "values": {"trapping_energy_eV": 0.0}, "ground_state": {"method": "r²SCAN+rVV10", "program": "our DFT code", "energy_above_hull_meV_per_atom": 0, "magnetic_order": "none"}, "notes_on_the_results": {"notes": ["The supercell has 48 atoms, and its images lie 10.0 Å apart. In that cell, at one mean-value k-point, away from Γ, VASP relaxed seven starting distortions with PBEsol, in which none bound the hole, and then the likeliest of them with r²SCAN+rVV10. In r²SCAN+rVV10, at that k-point, the undistorted cell's highest filled orbital is 80% on Sb and 20% on K, counting only what lies within spheres about the atoms.", "No self-trapped hole was found. Held on a bonded pair of Sb that were 2.88 Å apart, it costs 0.14 eV more than a free hole at the valence-band top, and is on the verge of spreading out. So the trapping energy is given as 0. A large polaron, wider than the cell, isn't ruled out.", "A starting distortion around a single atom was calculated for Sb and K. A lower state may have been missed, since the starting structures covered one of the two sites of K.", "The remaining notes are on the crystal's structure and ground state.", "Learned potentials relaxed some other structures of this formula and put them higher, and DFT didn't calculate them, so one may still be lower."]}, "run_times": {"this_property": ["Our DFT code, r²SCAN single point (16 atoms, 18 k-points): 23 s on 4 vCPUs (Intel Xeon).", "Our DFT code, r²SCAN single point (16 atoms, 72 k-points): 11 s on 16 vCPUs (AMD EPYC).", "Our DFT code, r²SCAN single point with band energies, 3 runs (16 atoms, 48 k-points): from 7 s (bands at 33 k-points) to 18 s (bands at 91 k-points) on 16 vCPUs (AMD EPYC), summing to 34 s.", "Our DFT code, r²SCAN DFPT Γ-point phonons, permittivity and Born charges with their ground state (16 atoms, 48 k-points, further k-points of its own for the field's response): 3.0 min on 16 vCPUs (AMD EPYC).", "pydefect, finite-size charge corrections: 4 s on 4 vCPUs (AMD EPYC)."]}}